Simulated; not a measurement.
{"step": "CH3CH2OH* → CH3CHOH* + H*", "covered_by": "acac*, 4 in the cell, or 2.5 a nm²", "abbreviations": {"acac": "acetylacetonate, C5H7O2"}, "face": "Ru(0001)", "about": "Part of a network of reactions for the thermal atomic layer deposition of Ru on itself. The slab was cut from the crystal at rev-vdW-DF2's lattice (a = 2.711, c = 4.276 Å), and is 6.4 Å thick, with its lowest 50% of atoms held. In rev-vdW-DF2's tests of this slab with Cl, CO and an adatom, a finer k-mesh than the energies' moved an energy of adsorption by up to 0.01 eV (0.5%), a wider cell (where the site was the same) by 0.01 eV (0.6%), and more held layers by 0.07 eV (3.3%), where the percentages are of those energies' mean size.", "method": "Plane-wave PAW DFT in our DFT code. rev-vdW-DF2 made the structures and vibrations, from starts that learned potentials proposed, and r²SCAN+rVV10, optB88-vdW and RPBE are single points on those structures. optB88-vdW is close kin to rev-vdW-DF2, so their agreement shows little. RPBE has no dispersion, so it binds large fragments too weakly, to the slab and to each other. A star marks what is adsorbed. Energies are electronic, with no zero-point energy unless they say so. PET-MAD ran with D3 dispersion. The slab is Ru100, with its lowest 50 atoms held, in a cell of 1.59 nm² by 25 Å, with a dipole correction. Its k-mesh is 2×2 shifted for structures and 3×3 shifted for energies, which are extrapolated from a Gaussian smearing of 0.2 eV. Each energy had a search for lower electronic states. rev-vdW-DF2's also tested for a magnet, and the other methods have spin only where it found one. In a bond or a structure the slab's atoms are marked (s) and the layer's (l), and z is from the slab's highest atom under the layer alone. Atoms count as bonded within 1.22 times the sum of their covalent radii plus 0.1 Å, and hollows of different stacking aren't told apart. Wavenumbers are with the slab held still, so by the reduced mass the stretch of a bond to one of its atoms is too low, by up to about half where that atom is much the lighter. The layer is held still too, so the stretch of a heavy atom's bond to one of its light atoms can be several times too low. The layer's copies are spectators, and whatever the equation names is added to them. Every structure has that same count, which stay whole on the slab but are arranged anew, and its energy is taken against the layer alone, as its own search arranged it, which needn't be the lowest way. What is added can squeeze the spectators into the rest of a small cell, which can cost more than on a wide face at this coverage. Only a metal atom that is added, bare or in a complex, may bond to spectators, and not if one of its ligands is their like. Any other bond to one counts as another species, and so as another step. Whether such a layer would form, or last at a process's temperature, isn't tested here. Each reactant and product is at its lowest found, in a cell of its own with the whole layer.", "the_layer_alone_in_rev-vdW-DF2": {"copies_by_their_bonds": {"C to 1 Ru (×2); O to 1 Ru (×2)": 2, "C to 1 Ru (×3); O to 1 Ru; O to 2 Ru": 1, "C to 1 Ru; H to 1 Ru (×2); O to 1 Ru (×2)": 1}}, "search": "The learned potential PET-MAD began 18 scans and 40 guesses with the bonds half made, tried tops in 112 further arrangements of the spectators, and refined the lowest. DFT tried 3 of its lowest paths, and a lower one may exist. Moves between sites, of the spectators too, are taken to be faster than the step.", "known_errors": ["Against 15 barriers of small molecules on Ru, Rh, Ir and NiAl, derived from measurements (three are those of functionals that match molecular beams, one of them RPBE), the mean absolute error was 0.41 eV (46% of the mean size) in rev-vdW-DF2, 0.50 (55%) in r²SCAN+rVV10, 0.35 (39%) in optB88-vdW and 0.16 (18%) in RPBE. On average rev-vdW-DF2 put the 7 from the gas 0.56 eV (77%) too low, the 5 splittings on the surface 0.29 eV (31%) too low and the 3 recombinations 0.28 eV (22%) too high. In rev-vdW-DF2, 29 differences between them of over 0.2 eV (0.87 on average) were 58% off, and 86% had the right sign. So rev-vdW-DF2 missed our pass mark (0.2 eV and 25%, with differences under 50% off and 85% right in sign). RPBE met it. Trends between faces are barely tested. No measured case had a halogen, a precursor or a large ligand, or was on Mo or a silicide.", "That check is of clean faces. Among spectators only two values were checked, water's binding among O on Ru and CO's barrier to burning among O on Rh (with 0.44 of a layer, against the measured 0.5), and the mean absolute error was 0.18 eV (20% of the mean size) in rev-vdW-DF2, 0.33 (37%) in r²SCAN+rVV10, 0.18 (21%) in optB88-vdW and 0.27 (30%) in RPBE. These are too few for a pass.", "A lower arrangement may exist. A fragment that is no step's reactant has seldom had such a start.", "Of 161 random states and tops on covered faces, a search twice as long from another seed found one lower by over 0.1 eV for 29 (18%), by 1.12 eV at most, and only a higher one for 25. It found one for 1 of the 2 that had none.", "In 14 random cases with no spin in the narrower cells, VASP's r²SCAN+rVV10 gave the saddles' heights over their two ends within 0.008 eV of this program's on average (1.0% of their mean size), and 0.04 eV at worst."], "outcome": "The top is a saddle that was converged on DFT's forces, with a negative curvature along its mode. DFT relaxations from its two sides gave the structures before and after it. Those could stop at 0.05 eV/Å, so either may be a shelf and no true minimum.", "top_above_the_reactants_eV": {"covered": {"rev-vdW-DF2": 0.89, "r²SCAN+rVV10": 0.86, "optB88-vdW": 0.94, "RPBE": 0.81, "range": "0.13 eV, 15% of their mean size (0.08 eV without RPBE)"}, "clean": {"rev-vdW-DF2": 0.63, "r²SCAN+rVV10": 0.63, "optB88-vdW": 0.75, "RPBE": 0.83}}, "top_above_the_free_molecule_eV": {"covered": {"rev-vdW-DF2": 0.01, "r²SCAN+rVV10": -0.21, "optB88-vdW": -0.1, "RPBE": 1.15, "range": "1.36 eV, 370% of their mean size (0.22 eV without RPBE)", "signs": "differ, but only by RPBE's"}, "clean": {"rev-vdW-DF2": -0.2, "r²SCAN+rVV10": -0.39, "optB88-vdW": -0.12, "RPBE": 0.8}}, "top_above_the_products_eV": {"covered": {"rev-vdW-DF2": 0.83, "r²SCAN+rVV10": 0.77, "optB88-vdW": 0.89, "RPBE": 0.79, "range": "0.12 eV, 15% of their mean size (0.12 eV without RPBE)"}, "clean": {"rev-vdW-DF2": 0.86, "r²SCAN+rVV10": 0.94, "optB88-vdW": 0.82, "RPBE": 0.73}}, "reaction_energy_eV": {"covered": {"rev-vdW-DF2": 0.07, "r²SCAN+rVV10": 0.09, "optB88-vdW": 0.05, "RPBE": 0.02, "range": "0.07 eV, of values near zero (0.04 eV without RPBE)", "signs": "too near zero to tell"}, "clean": {"rev-vdW-DF2": -0.22, "r²SCAN+rVV10": -0.31, "optB88-vdW": -0.07, "RPBE": 0.09}}, "rise_of_the_top_from_the_clean_face_eV": {"rev-vdW-DF2": 0.21, "r²SCAN+rVV10": 0.18, "optB88-vdW": 0.03, "RPBE": 0.35, "range": "0.32 eV, 166% of their mean size (0.18 eV without RPBE)", "signs": "too near zero to tell"}, "rates": {"about": "By transition-state theory, at kT/h over the highest in free energy of the top and the two sides, with no tunnelling, diffusion or count of equivalent paths. Where two fragments meet, a constant is per site, and is to be multiplied by both coverages. The adsorbate's atoms vibrate harmonically on a rigid slab, with imaginary modes and those under 50 cm⁻¹ raised to that, which understates the entropy of what is loosely bound. They leave out the layer's own vibrations and the entropy of its arrangements.", "°C": [200, 300, 400], "forward": {"rev-vdW-DF2_zero_point_change_to_the_top_eV": -0.14, "rev-vdW-DF2_prefactor_over_the_top_at_300_°C_per_s": "4.1e+12", "log10_rate_constant_per_s": {"rev-vdW-DF2": [4.5, 5.9, 7.0], "r²SCAN+rVV10": [4.8, 6.3, 7.3], "optB88-vdW": [3.9, 5.5, 6.6], "RPBE": [5.3, 6.7, 7.6], "range": [1.4, 1.2, 1.0], "range_without_RPBE": [0.9, 0.8, 0.7]}}, "backward": {"rev-vdW-DF2_zero_point_change_to_the_top_eV": 0.01, "rev-vdW-DF2_prefactor_over_the_top_at_300_°C_per_s": "1.1e+13", "log10_rate_constant_per_s": {"rev-vdW-DF2": [4.1, 5.7, 6.8], "r²SCAN+rVV10": [4.7, 6.2, 7.3], "optB88-vdW": [3.3, 5.1, 6.3], "RPBE": [4.4, 6.0, 7.1], "range": [1.4, 1.1, 1.0], "range_without_RPBE": [1.4, 1.1, 1.0]}}, "from_the_gas": {"about": "Of an ideal gas that is trapped at every collision, and then either leaves or takes this step, on 15 sites a nm². It assumes a free way to where the path begins, which may be a ready hole in the layer, so the real chance may be orders of magnitude lower.", "collisions_per_site_and_s_at_10_Pa": [12000.0, 11000.0, 10000.0], "log10_chance_per_collision_if_the_way_in_is_free": {"rev-vdW-DF2": [-4.5, -4.5, -4.5], "r²SCAN+rVV10": [-2.1, -2.6, -2.8], "optB88-vdW": [-3.3, -3.5, -3.7], "RPBE": [-16.6, -14.5, -13.0], "range": [14.5, 11.9, 10.2], "range_without_RPBE": [2.4, 1.9, 1.7]}}}, "in_rev-vdW-DF2": {"apart": {"CH3CH2OH*": "O to 1 Ru", "CH3CHOH*": "C to 1 Ru; O to 1 Ru", "H*": "H to 3 Ru"}, "along_the_path": {"before": {"eV_against_the_top_on_the_structures_mesh": -0.64, "parting_C5–H7_Å": 1.13, "bonded": "O to 1 Ru"}, "top": {"eV_against_the_top_on_the_structures_mesh": 0.0, "parting_C5–H7_Å": 1.62, "bonded": "C to 1 Ru; H to 1 Ru; O to 1 Ru"}, "after": {"eV_against_the_top_on_the_structures_mesh": -0.53, "parting_C5–H7_Å": 2.61, "bonded": "C to 1 Ru; H to 3 Ru; O to 1 Ru"}}, "at_the_top": {"bonds_to_the_slab_Å": {"C5–Ru(s)": [2.28], "H7–Ru(s)": [1.64], "O8–Ru(s)": [2.26]}, "own_bonds_Å": {"C1–H2": 1.1, "C1–H3": 1.1, "C1–H4": 1.1, "C1–C5": 1.52, "C5–H6": 1.1, "C5–O8": 1.45, "O8–H9": 1.0}, "bader_charge_e": -0.02, "bader_charges_e": {"C1": 0.03, "H2": -0.02, "H3": 0.05, "H4": 0.03, "C5": 0.32, "H6": 0.04, "H7": 0.0, "O8": -1.07, "H9": 0.62}, "work_function_eV": {"the_layer_alone": 3.63, "with_it": 3.22}, "wavenumbers_cm-1": "844i 125 159 199 245 272 287 377 465 483 807 881 932 1017 1028 1089 1232 1307 1335 1419 1433 1985 2913 2920 3008 3056 3218", "to_the_nearest_spectators_Å": ["H9–O(l) 1.80", "H9–O(l) 2.16", "H6–O(l) 2.27"], "structure_Å": "C1 0.00 0.00 3.37; H2 -0.66 0.25 4.22; H3 0.20 -1.08 3.38; H4 0.95 0.54 3.49; C5 -0.70 0.37 2.07; H6 -1.65 -0.18 2.01; H7 0.69 0.04 1.29; O8 -1.04 1.77 2.04; H9 -0.20 2.29 2.22; Ru(s) -0.17 -0.11 -0.10; Ru(s) -1.49 2.21 -0.12; O(l) 1.57 2.21 1.89; O(l) -0.33 4.43 1.99; O(l) -1.50 -2.45 1.96"}}, "notes": ["Some of the clean face's values are from a cell of another width.", "In RPBE the reactant lies above the free molecule at this structure, so barriers and rates from that state mean little there."], "doubts": ["The barrier to getting through the layer from the gas has no estimate here, and may be what limits this step."], "run_times": ["a search for a fragment's layers with the learned potential PET-MAD (226 atoms): 8,138 s on 16 vCPUs (AMD EPYC).", "anneals by molecular dynamics, and relaxations with a learned potential, and not DFT (156 atoms): 108 s on one shared H100.", "relaxations with a learned potential, and not DFT (156 atoms): 3 s on one shared H100.", "rev-vdW-DF2 relaxation of a slab in our DFT code, 4 runs (156 atoms): 301 to 1,219 s each on 16 vCPUs (AMD EPYC).", "a run of our DFT code that needed more memory (156 atoms): 382 s on 16 vCPUs (AMD EPYC).", "rev-vdW-DF2 single point on a slab in our DFT code, with a search for lower electronic states (156 atoms): 546 s on 32 vCPUs (AMD EPYC).", "a search for a fragment's poses with the learned potential PET-MAD (109 atoms): 677 s on 16 vCPUs (AMD EPYC).", "a search for a step's saddles with the learned potential PET-MAD, 2 runs (109 to 165 atoms): 2,238 to 3,830 s each on 16 vCPUs (Intel Xeon).", "a search for a fragment's poses among spectators with the learned potential PET-MAD (165 atoms): 1,436 s on 16 vCPUs (AMD EPYC).", "rev-vdW-DF2 search for a saddle and its ends in our DFT code, with the learned potential PET-MAD choosing the steps (165 atoms): 4,115 s on 16 vCPUs (Intel Xeon).", "rev-vdW-DF2 single point on a slab in our DFT code, with a search for lower electronic states, 3 runs (156 to 165 atoms): 96 to 2,012 s each on 16 vCPUs (AMD EPYC, Intel Xeon).", "r²SCAN+rVV10 single point on a slab in our DFT code, with a search for lower electronic states, 2 runs (156 to 165 atoms): 575 to 909 s each on 16 vCPUs (AMD EPYC, Intel Xeon).", "optB88-vdW single point on a slab in our DFT code, with a search for lower electronic states, 2 runs (156 to 165 atoms): 174 to 232 s each on 16 vCPUs (AMD EPYC, Intel Xeon).", "RPBE single point on a slab in our DFT code, with a search for lower electronic states, 2 runs (156 to 165 atoms): 113 to 143 s each on 16 vCPUs (AMD EPYC).", "rev-vdW-DF2 force constants of an adsorbate by finite differences in our DFT code, 2 runs (165 atoms): 860 to 1,543 s each on 16 vCPUs (AMD EPYC)."]}